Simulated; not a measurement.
{"formula": "Cs3Sn2(SO4)2Cl3", "space_group": "C2/m", "property": "relaxed structure and formation energy", "method": {"name": "r²SCAN", "program": "dft", "known_error": "On oxides and halides in our tests, it missed measured formation enthalpies by 0.07 eV per atom and volumes by 1% on average. Its competing phases and elements may have used any of our builds. Put on one zero, their energies agreed within 0.13 meV per atom in nine of ten, but about one magnetic run in fifty ended in another state."}, "notes": ["A learned potential took the relaxation's first steps, and DFT finished it. No distortion of lower symmetry was looked for, except any that an order of spins or orbitals brings, so the crystal may be unstable against one.", "The values with spin–orbit coupling rest on a further run, with no atom moved. All the others leave it out.", "The hull is built from a list of measured and predicted phases of these elements, in the same method. Most of those were relaxed by a learned potential and then loosely by DFT, which in a few left the potential's cell as it was.", "A label such as Cs1 counts that element's sites, in the structure's order.", "Our list of phases has no other structure of this formula, so none was compared.", "The gap in r²SCAN is typically 20 to 30% too narrow, by our tests."], "values": {"formation_energy_eV_per_atom": -1.769, "energy_above_hull_meV_per_atom": 46, "cohesive_energy_eV_per_atom": 4.05, "band_gap_eV": 3.41, "gap_is_direct": false, "least_direct_gap_eV": 3.76, "density_g_per_cm3": 3.63, "volume_Å3_per_atom": 23.78, "magnetic_order": "none", "formation_energy_with_spin_orbit_eV_per_atom": -1.766, "band_gap_with_spin_orbit_eV": 3.37, "least_direct_gap_with_spin_orbit_eV": 3.73, "dimensions_of_bonding": 3, "is_polar": false, "nearest_neighbours_Å": {"S–O": 1.46, "Sn–O": 2.23, "Sn–Cl": 2.52, "Cs–O": 3.04}, "neighbours": {"Cs1": "2 O at 3.04 Å (180° apart) and 6 Cl (4 at 3.65 and 2 at 3.66 Å)", "Cs2": "8 O at 3.10 to 3.42 Å and 2 Cl at 3.69 Å", "Sn": "2 O at 2.23 Å (79° apart) and 3 Cl (1 at 2.52 and 2 at 3.23 Å) [SnO₂Cl trigonal pyramid]", "S": "4 O (2 at 1.46 and 2 at 1.51 Å)", "Cl1": "4 Sn at 3.23 Å and 2 Cs at 3.66 Å", "Cl2": "1 Sn at 2.52 Å and 4 Cs (2 at 3.65 and 2 at 3.69 Å)", "O1": "1 S at 1.46 Å and 2 Cs at 3.04 and 3.16 Å", "O2": "1 S at 1.46 Å and 3 Cs (2 at 3.10 and 1 at 3.15 Å)", "O3": "1 S at 1.51 Å, 1 Sn at 2.23 Å (S–O–Sn 125°) and 2 Cs at 3.21 and 3.42 Å"}, "shortest_distances_of_other_pairs_Å": {"Sn–S": 3.33, "Cs–S": 3.72, "Sn–Sn": 3.79}, "lowest_mixture_of_other_formulas": [{"formula": "Cs2SO4", "space_group": "Pnma", "share_of_atoms": 0.259, "formation_energy_eV_per_atom": -2.043, "structure_is_from": "the Materials Project"}, {"formula": "SnO2", "space_group": "P4_2/mnm", "share_of_atoms": 0.25, "formation_energy_eV_per_atom": -1.869, "structure_is_from": "the Materials Project"}, {"formula": "Cs2SnCl6", "space_group": "Fm-3m", "share_of_atoms": 0.25, "formation_energy_eV_per_atom": -1.8, "structure_is_from": "the Materials Project"}, {"formula": "Cs2S2O7", "space_group": "P-1", "share_of_atoms": 0.204, "formation_energy_eV_per_atom": -1.809, "structure_is_by_analogy": true}, {"formula": "S", "share_of_atoms": 0.037}], "energy_above_that_mixture_meV_per_atom": 46}, "structure": {"cell": {"a": 22.462, "b": 5.24, "c": 7.326, "beta": 97}, "sites": [["Cs", "2a", 0, 0, 0], ["Cs", "4i", 0.2043, 0, 0.2422], ["Sn", "4i", 0.4171, 0, 0.4105], ["S", "4i", 0.1674, 0, 0.7339], ["Cl", "2c", 0, 0, 0.5], ["Cl", "4i", 0.4109, 0, 0.7512], ["O", "4i", 0.1219, 0, 0.8599], ["O", "4i", 0.2287, 0, 0.8274], ["O", "8j", 0.16, 0.2305, 0.6091]], "relaxed_in": "r²SCAN", "before_relaxation": {"source": "a calculated one from the Open Quantum Materials Database", "space_group": "C2/m", "cell": {"a": 22.086, "b": 5.199, "c": 7.242, "beta": 96.89}, "sites": [["Cs", "2a", 0, 0, 0], ["Cs", "4i", 0.2033, 0, 0.242], ["Sn", "4i", 0.4193, 0, 0.4108], ["S", "4i", 0.1685, 0, 0.7348], ["Cl", "2c", 0, 0, 0.5], ["Cl", "4i", 0.4125, 0, 0.7588], ["O", "4i", 0.1211, 0, 0.8607], ["O", "4i", 0.2308, 0, 0.8324], ["O", "8j", 0.1616, 0.2335, 0.6079]]}}, "notes_on_the_results": {"notes": ["Through its 3 Cl and 2 O, Sn shares an edge with 1 Sn, and corners with 4 Sn (Sn–Cl–Sn 108 to 180°) and 2 S. Through its 4 O, S shares corners with 2 Sn. That count leaves out Cs.", "The formation energy is relative to bcc Cs, grey Sn, orthorhombic S₈, Cl₂ molecules and O₂ molecules.", "No moments survive from a start with parallel spins.", "The band gap is indirect, from the zone-boundary point k = (0.5, 0.5, −0.5) to the zone-boundary point k = (1, 0, −0.5). The least direct gap lies at the zone-boundary point k = (1, 0, −0.5). Here k is in the reciprocal axes of the conventional cell."]}, "run_times": {"relaxation_and_ground_state": ["The learned potential PET-MAD, first guess at the structure, which DFT may not use (18 atoms): 15 s on 4 vCPUs (AMD EPYC).", "r²SCAN single point, 2 runs (18 atoms): 12 s (15 k-points) and 24 s (25 k-points, spin-polarised) on 4 vCPUs (Intel Xeon).", "r²SCAN single point (18 atoms, 135 k-points): 14 s on 16 vCPUs (Intel Xeon).", "r²SCAN relaxation (18 atoms, 25 k-points, 7 steps): 13 s on 16 vCPUs (Intel Xeon).", "r²SCAN single point with band energies, 2 runs (18 atoms, 25 k-points): 15 s (bands at 30 k-points) and 19 s (bands at 64 k-points) on 16 vCPUs (Intel Xeon).", "r²SCAN+SOC single point with band energies (18 atoms, 15 k-points, bands at 12 k-points): 8 s on 16 vCPUs (AMD EPYC).", "Together these used 22 vCPU-minutes."]}}